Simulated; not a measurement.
{"formula": "LuBiO3", "space_group": "R-3", "property": "Bader charges", "method": {"name": "r²SCAN, with Bader's analysis of the density", "program": "our DFT code", "known_error": "In our tests on over 100 crystals, our DFT code's and VASP's mean charges of an element differed by 0.01 e in the median, and by about 0.3 e at most, in perchlorates, where our DFT code's match a calculation with all the electrons."}, "notes": ["A Bader charge is not an oxidation state: in a salt it's usually smaller, and in an alloy it also counts how the atoms share the space.", "Our own script averages the atoms' charges, and gives any maximum of the density on a bond between two like atoms of a non-metal or metalloid to those atoms.", "The values leave out spin–orbit coupling.", "The remaining notes are on the crystal's structure and ground state.", "With spin–orbit coupling a gap in r²SCAN is usually too narrow, so it needn't be nearer the real one than the gap without."], "caution": "The crystal's structure or ground state is in some doubt; see the notes after the results.", "structure": {"cell": {"a": 5.924, "c": 14.685}, "sites": [["Lu", "6c", 0, 0, 0.1412], ["Bi", "6c", 0, 0, 0.359], ["O", "18f", 0.0459, 0.2942, 0.7478]], "relaxed_in": "r²SCAN", "starting_structure": "a calculated one from the Materials Project"}, "values": {"mean_charges_e": {"Lu": 2.19, "Bi": 1.89, "O": -1.36}, "mean_basin_volumes_Å3": {"Lu": 12.5, "Bi": 18.9, "O": 14.3}}, "ground_state": {"method": "r²SCAN", "program": "our DFT code", "energy_above_hull_meV_per_atom": 69, "magnetic_order": "none"}, "notes_on_the_results": {"notes": ["The remaining notes are on the crystal's structure and ground state.", "Another structure of this formula, one built by analogy in space group C2/c, lies 38 meV per atom below the crystal.", "Without spin–orbit coupling, a wide gap in r²SCAN of an oxide of Bi is typically within about 10% of the measured edge of absorption."]}, "run_times": {"this_property": ["Our DFT code, r²SCAN single point with Bader charges (10 atoms, 320 k-points): 16 s on 4 vCPUs (AMD EPYC)."]}}